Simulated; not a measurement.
{"formula": "SmScO3", "space_group": "Pnma", "property": "the electronic and static permittivities, Born charges and optical vibrations at Γ", "method": {"name": "the dielectric response, starting from the crystal as relaxed in r²SCAN", "program": "our DFT code", "run_in": "r²SCAN", "as_run": ["Our DFT code calculated the response to a field and the vibrations at Γ by perturbation theory in r²SCAN, for the relaxed crystal."], "by_quantity": ["birefringence: r²SCAN, of the electrons alone, at long wavelengths; in size", "refractive index: r²SCAN, of the electrons alone, at long wavelengths"], "in_general": "Perturbation theory gives the electronic permittivity and, except in most magnets, the Born charges. Where it can't take the ground state's functional, another stands in. Harmonic vibrations give the ions' part. Against measurements, r²SCAN's electronic permittivity was typically 5% off (HSE06's 2%), at worst 31% high or 66% low, and the top frequency 3%. Across 120 crystals, r²SCAN's static permittivity was typically 4% off below 20, and 21% above. Our DFT code gives the electrons' response and force constants. A repeat uses VASP. Our own scripts take slopes where runs give only forces or Berry phases, impose symmetry and sum rules, find the modes, and apply Gonze and Lee's formulas.", "caveats": ["Our PAW files hold the 4f electrons of Sm in the core, as those of a trivalent ion, so its 4f moments and levels are left out unless a method treats that shell by name."]}, "notes": ["Our DFT code calculated the response to a field and the vibrations at Γ by perturbation theory in r²SCAN, for the relaxed crystal."], "values": {"electronic_permittivity": 4.47, "static_permittivity": 23.9, "refractive_index": 2.114, "birefringence": 0.057, "lowest_optical_vibration_at_Γ_in_cm⁻¹": 88, "highest_vibration_at_Γ_without_the_longitudinal_shift_in_cm⁻¹": 667, "highest_vibration_at_Γ_with_the_longitudinal_shift_in_cm⁻¹": 676}, "structure": {"cell": {"a": 5.774, "b": 7.966, "c": 5.513}, "sites": [["Sm", "4c", 0.0603, 0.25, 0.4825], ["Sc", "4a", 0, 0, 0], ["O", "4c", 0.4542, 0.25, 0.6167], ["O", "8d", 0.1971, 0.5612, 0.6952]], "relaxed_in": "r²SCAN", "starting_structure": "a measured one from the Crystallography Open Database"}, "notes_on_the_results": {"notes": ["Electronic permittivity ε∞, with the ions held: 4.53 along a, 4.32 along b and 4.56 along c, with a mean of 4.47. Well below the gap and above the vibrations, the mean gives a refractive index of 2.114, and the birefringence is 0.057.", "Born charges in e, as means over directions: Sm +3.91 (principal values +3.57, +3.89 and +4.27), Sc +3.99, O1 −2.65 (principal values −3.07, −2.91 and −1.97), O2 −2.62 (principal values −3.27, −2.47 and −2.13).", "Static permittivity, with the ions free and the cell held: 21.4 along a, 25.1 along b and 25.1 along c, with a mean of 23.9. Of the 19.4 that the ions add to the mean, 3.94 comes from the vibration at 139 cm⁻¹ (kinetic energy 67% O, 21% Sm and 12% Sc), 3.48 from that at 170 cm⁻¹ (55% O, 29% Sm and 16% Sc) and 1.80 from that at 199 cm⁻¹ (41% O, 34% Sm and 25% Sc). The lowest vibration that adds 0.1 or more is at 102 cm⁻¹ (82% Sm and 13% Sc), and adds 0.22. The polar vibrations' mean frequency, weighted by what each adds and taken over inverse squares, is 197 cm⁻¹.", "Optical vibrations at Γ, without the longitudinal shift, run from 88 to 667 cm⁻¹, and number 57. The lowest one's kinetic energy is 78% Sm and 16% O, and the highest one's 100% O. With the field that a long polar wave brings, the highest frequency in any direction is 676 cm⁻¹, and that vibration's kinetic energy is 76% O and 20% Sc."]}, "run_times": {"this_calculation": ["Our DFT code, r²SCAN DFPT Γ-point phonons, permittivity and Born charges with their ground state (20 atoms, 36 k-points, 144-point k-mesh for the field's response in a reduced basis): 21 min on 4 vCPUs (Intel Xeon 6975P-C)."]}}